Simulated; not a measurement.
{"formula": "Hf3ZrRh2", "space_group": "P4/mmm", "property": "orbital make-up of the electronic states", "method": {"name": "r²SCAN, with Löwdin's projections of the states", "program": "our DFT code", "known_error": "In our tests on 61 crystals, our DFT code and VASP agreed within 0.05 eV on a centre and 1 point on a share nine times in ten, but another choice of orbitals often changes a share by 10 to 60% of itself, and typically moves a centre by 0.1 eV, or by 0.3 for an early metal's d and 0.7 for a metal's p."}, "notes": ["Our DFT code projects the states on free atoms' orbitals, made orthogonal by Löwdin's method, and our own script averages over energy, so counts and shares are approximate.", "A shell's centre is the mean energy of the middle 80% of its filled states, over all its element's atoms, and its marks are the means around their 10% and 90% points. Its count includes its share of the bonds, so a formally empty shell has one too.", "Energies are from the Fermi level, and states are counted down to −12 eV, or −17 for Hf 5d and Zr 4d. A shell may have gaps between its marks, so its centre is a mean and needn't be a level. Weight in a distant band can pull a mark far out, and the centre too.", "Densities of states are of both spins, and are converged to about 5%, except beside narrow peaks and in dips. Those at the Fermi level are averaged over about 0.1 eV, so beside a steep edge they take in its tail.", "The rest of the states lies in shells that aren't named, such as most elements' outer s, or in no orbital, as between the atoms. Most metals' empty p shells aren't projected on, so their neighbours' counts and shares take in part of that weight.", "These states are calculated without spin–orbit coupling, which would split Hf 5d."], "structure": {"cell": {"a": 3.283, "c": 10.529}, "sites": [["Hf", "1a", 0, 0, 0], ["Hf", "2g", 0, 0, 0.3035], ["Zr", "1d", 0.5, 0.5, 0.5], ["Rh", "2h", 0.5, 0.5, 0.1475]], "relaxed_in": "r²SCAN", "starting_structure": "a calculated one from the Alexandria database"}, "values": {"filled_shells": {"Hf 5d": {"electrons_per_atom": 2.9, "centre_eV": -2.46, "lower_mark_eV": -4.7, "upper_mark_eV": -0.4}, "Zr 4d": {"electrons_per_atom": 3.2, "centre_eV": -1.36, "lower_mark_eV": -3.1, "upper_mark_eV": -0.4}, "Rh 4d": {"electrons_per_atom": 8.3, "centre_eV": -3.33, "lower_mark_eV": -4.7, "upper_mark_eV": -1.7}}, "states_at_the_fermi_level_per_eV_per_atom": 0.69, "mean_states_per_eV_per_atom_in_ranges_from_the_fermi_level": {"−1.5 to 0 eV": 0.79, "−0.3 to 0 eV": 0.76, "0 to 0.3 eV": 0.76, "0 to 1.5 eV": 1.0}, "shares_at_the_fermi_level_percent": {"Hf 5d": 50, "Rh 4d": 19, "Zr 4d": 16, "the rest": 15}, "states_at_the_fermi_level_per_eV_per_atom_of_its_element": {"Hf 5d": 0.69, "Zr 4d": 0.65, "Rh 4d": 0.39}}, "ground_state": {"method": "r²SCAN", "program": "our DFT code", "energy_above_hull_meV_per_atom": 29, "magnetic_order": "none"}, "notes_on_the_results": {"notes": ["Within 1.5 eV of the Fermi level the density of states, per eV and atom and averaged over about 0.1 eV, is highest (1.51) at +1.45 eV. Within 1.5 eV of the Fermi level it is lowest (0.65) at −1.05 eV.", "The remaining notes are on the crystal's structure and ground state.", "Another structure of this formula, one from OQMD in space group P4mm, lies 18 meV per atom below the crystal."]}, "run_times": {"this_property": ["Our DFT code, r²SCAN single point with density of states (6 atoms, 484 k-points, 2,800-point k-mesh for the density of states): 39 s on 4 vCPUs (AMD EPYC)."]}}